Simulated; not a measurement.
{"formula": "Rb2Co2PtS4", "space_group": "Fmmm", "property": "band gap", "method": {"name": "HSE06, without phonons or spin–orbit coupling, but for the values that name the coupling", "program": "dft", "known_error": "In our tests on 44 magnetic insulators of 3d metals, HSE06 missed the measured gap, mostly an edge of absorption, by 0.7 eV on average, and was usually too wide."}, "notes": ["Whether the gap is direct is judged in the zone of the magnetic cell, which is twice as large as the crystal's primitive cell and folds its bands.", "HSE06 can open a false gap in a magnetic chalcogenide, pnictide or intermetallic compound of V, Cr, Fe, Co or Ni that is really a metal, or make a real gap far too wide: in one of our tests three times the measured one.", "That is with the moments along c, and is only an estimate, since a magnet's band edges may be other states in the two methods.", "The remaining notes are on the crystal's structure and ground state.", "r²SCAN's large moments can open a gap in a chalcogenide or pnictide of Fe, Co or Ni that is really a metal, as FeSe is, though a real gap may also be over twice as wide.", "r²SCAN can choose the wrong magnetic order, or give one to a crystal that really has none."], "caution": "The crystal's structure or ground state is in some doubt; see the notes after the results.", "values": {"band_gap_eV": 2.09, "gap_type": "indirect", "least_direct_gap_eV": 2.17, "band_gap_with_spin_orbit_eV": 2.08}, "structure": {"cell": {"a": 5.932, "b": 10.254, "c": 13.794}, "sites": [["Rb", "8i", 0, 0, 0.3384], ["Co", "8e", 0.25, 0.25, 0], ["Pt", "4a", 0, 0, 0], ["S", "16m", 0, 0.1758, 0.1087]], "relaxed_in": "r²SCAN", "starting_structure": "a calculated one from the Open Quantum Materials Database"}, "ground_state": {"method": "r²SCAN", "program": "dft", "energy_above_hull_meV_per_atom": 46, "band_gap_eV": 0.71, "band_gap_with_spin_orbit_eV": 0.7, "magnetic_order": "antiferromagnetic"}, "notes_on_the_results": {"notes": ["The gap with spin–orbit coupling is HSE06's, less the 0.01 eV that the coupling takes from the gap in r²SCAN on this structure.", "The remaining notes are on the crystal's structure and ground state.", "Against the structure on which the magnetic orders were first compared, the lowest one's relaxation strains the crystal by up to 2.3%."]}, "run_times": {"this_property": ["HSE06 single point (18 atoms, 16 k-points, spin-polarised): 70 s on 16 vCPUs (Intel Xeon)."]}}